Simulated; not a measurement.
{"material": "amorphous B₆₆K₁₈Si₁₆ oxide", "nominal_atomic_percent": {"B": 27.5, "K": 7.5, "O": 58.33, "Si": 6.67}, "how_its_cells_were_made": "The learned potential PET-MAD-S 1.6 cooled 6 melts of about 100 atoms (starting temperature 3000 to 3400 K) at 83 to 93 K/ps, with its pressure corrected to DFT's, to 45% of their starting temperature, and then to 300 K in a few ps. VASP, in r²SCAN+rVV10 without spin, then relaxed each glass's atoms and volume at 0 K. Springs kept the hot anions from pairing. So fast a quench leaves more disorder than a real glass has, and the composition may really crystallise or unmix.", "cell": "Number 5 of 6. One cell's values scatter about the glass's.", "atoms_in_the_cell": {"B": 28, "K": 8, "O": 58, "Si": 6}, "structure": {"method": "A learned potential's quench, last relaxed in r²SCAN+rVV10 by our DFT code.", "cubic_cell_side_angstrom": 11.39, "positions_angstrom": {"B": [[2.56, 0.91, 4.98], [0.54, 11.11, 5.44], [0.65, 2.91, 5.71], [3.28, 9.86, 0.76], [3.57, 4.48, 2.06], [0.75, 7.81, 2.77], [1.58, 8.1, 0.46], [8.26, 5.57, 2.25], [6.14, 2.38, 6.98], [1.06, 2.13, 7.88], [4.55, 9.18, 4.83], [4.47, 9.22, 7.21], [7.98, 0.88, 7.17], [6.24, 8.65, 8.92], [2.67, 10.11, 5.92], [4.06, 2.78, 0.29], [10.52, 1.2, 6.57], [8.34, 4.88, 9.08], [9.24, 9.52, 1.12], [4.26, 0.53, 1.51], [4.79, 9.87, 2.61], [6.68, 4.62, 7.26], [2.69, 6.65, 2.14], [7.06, 7.05, 7.46], [8.91, 7.94, 6.06], [2.51, 2.03, 9.95], [2.36, 3.09, 3.97], [8.79, 0.43, 0.39]], "K": [[10.97, 2.74, 2.24], [1.33, 7.2, 5.81], [1.2, 10.06, 8.92], [6.15, 6.58, 4.22], [6.98, 3.03, 1.14], [1.7, 5.15, 10.07], [10.09, 2.23, 9.76], [5.38, 6.54, 0.28]], "O": [[10.19, 7.98, 9.09], [3.16, 9.51, 7.17], [1.24, 0.64, 4.64], [6.97, 5.62, 2.02], [3.75, 5.81, 2.48], [5.87, 0.29, 10.02], [4.91, 11.22, 2.52], [0.75, 8.48, 1.61], [8.46, 0.15, 10.42], [6.01, 3.7, 6.53], [0.4, 6.07, 8.0], [8.55, 4.53, 10.37], [0.15, 1.15, 7.71], [4.15, 4.12, 0.9], [3.38, 1.11, 9.4], [3.21, 9.36, 4.76], [5.18, 8.93, 6.04], [7.08, 1.6, 6.4], [9.05, 8.62, 2.13], [5.39, 1.99, 8.03], [9.16, 1.63, 0.74], [8.88, 6.3, 3.3], [9.13, 4.7, 1.57], [4.49, 1.83, 1.34], [5.12, 9.23, 8.41], [6.76, 5.9, 6.76], [4.13, 9.16, 1.63], [10.65, 11.37, 5.8], [5.31, 9.17, 3.69], [8.69, 10.75, 1.28], [11.07, 4.2, 11.25], [10.06, 7.39, 6.54], [2.49, 6.97, 0.84], [11.09, 7.8, 3.65], [0.73, 7.73, 10.75], [8.79, 8.39, 4.78], [1.23, 10.04, 5.95], [9.94, 9.22, 11.37], [1.45, 2.43, 9.18], [7.5, 11.26, 7.98], [1.85, 7.04, 3.14], [9.1, 5.73, 8.34], [9.25, 1.27, 7.23], [10.8, 2.41, 5.75], [1.48, 2.91, 6.83], [1.18, 3.49, 4.54], [5.04, 2.74, 10.57], [3.39, 11.23, 0.7], [7.07, 9.35, 9.73], [2.71, 2.61, 11.15], [7.81, 8.02, 6.89], [2.74, 3.69, 2.8], [3.11, 2.06, 4.46], [3.21, 0.09, 5.81], [6.45, 7.3, 8.67], [9.76, 6.61, 11.35], [7.27, 4.27, 8.45], [2.38, 9.24, 0.0]], "Si": [[10.51, 7.87, 10.68], [4.96, 1.53, 9.51], [9.74, 4.98, 0.08], [9.47, 7.79, 3.43], [7.25, 10.97, 9.55], [10.38, 6.73, 8.03]]}}, "density": {"method": "The volume that VASP's r²SCAN+rVV10 gave after the learned potential's quench.", "known_error": "It was 4% from the measured density (root mean square) in 45 oxide glasses and dense films.", "g_per_cm3": 1.92}, "thermal_conductivity": {"method": "Calculated by the harmonic theory of Allen and Feldman, in r²SCAN+rVV10 without spin, by our plane-wave PAW DFT code. That relaxed the cell's atoms again at its volume, to 0.003 eV/Å, and found its force constants by perturbation theory, at 500 eV and Γ. They were interpolated to 4×4×4 wavevectors, with the long-ranged forces of the Born charges. A mode's diffusivity sums its couplings to the others by the heat flux, and we gave that sum's delta function a Gaussian's standard deviation of 1.8 meV, which is four spacings of the lower half of the modes. The modes have Bose–Einstein statistics, and the structure is frozen at every temperature. Anharmonicity, the long free paths of sound waves, any electrons' heat and a film's interfaces are left out.", "known_error": "It usually reads low, and it failed its check on films. For about 55 bulk oxide glasses at room temperature, it gave a median 0.8 of the measured value, and 0.65 to 1.1 for eight in ten. About a quarter of those were measured as diffusivities, which we multiplied by our own heat capacities. For 19 oxide and nitride films the median was 0.8 too, but that range was 0.5 to 1.6, and it predicted the changes between one laboratory's films no better than assuming none. In–Zn and In–Ga–Zn oxides read 0.45 to 0.75, and no oxide of Hf or Zr could be checked. Other temperatures are nearly unchecked, and the cold values can be much lower still, as Si₃N₄'s was at 100 K.", "cautions": ["Some of these results are doubtful; see the notes after them."], "at_300_k_w_per_m_k": 0.424, "along_x_y_and_z_at_300_k_w_per_m_k": [0.379, 0.396, 0.496], "by_temperature_w_per_m_k": {"100 K": 0.236, "150 K": 0.296, "200 K": 0.345, "250 K": 0.387, "300 K": 0.424, "400 K": 0.484, "500 K": 0.529, "600 K": 0.563}, "notes_on_the_results": {"cautions": ["In this cell, some interpolated modes away from Γ are imaginary, and are left out."]}}, "dielectric_response": {"method": "Perturbation theory in r²SCAN+rVV10 by our DFT code, on a shifted 2×2×2 mesh, with the ions' part from the harmonic modes at Γ. One soft mode can dominate that part in a cell.", "known_error": "These weren't themselves checked against measurements. In 356 oxide cells both constants were a median 2% above those of a method in VASP, whose static constant erred by about 25% against measured oxides. That one was 1.6 to 1.8 times too high for five of nine films with much La or Zr, and only 0.4 to 0.6 of the four highest measured constants, those of Nb₂O₅, SrTa₂O₆, LaLuO₃ and a bismuth borate.", "electronic_dielectric_constant": 2.06, "static_dielectric_constant": 4.43, "mean_born_charges_e": {"B": 2.11, "K": 1.16, "O": -1.49, "Si": 3.02}}, "run_times": ["r²SCAN+rVV10 relaxation, perturbation theory with a field and Allen–Feldman sums in our DFT code (100 atoms): 589 s on 16 vCPUs (AMD EPYC)."]}